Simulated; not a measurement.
{"formula": "Hf2Fe2CoRhAl2", "space_group": "P-4m2", "property": "Mössbauer parameters", "of": {"nucleus": "57Fe"}, "method": {"name": "r²SCAN", "program": "dft", "known_error": "In our tests its isomer shifts missed 37 measured ones by 0.07 mm/s on average, and its splittings were typically a quarter off, but far more in FeSi, FeP and FeSe and where d orbitals are nearly degenerate."}, "notes": ["The parameters are for atoms at rest. Velocities are for the γ ray of 14.41 keV. The splitting has the sign of eQVzz, for the excited level's tabulated quadrupole moment Q of +160 mb (Stone, IAEA, INDC(NDS)-0833, 2021). A site's number counts its element's sites in the structure's order.", "The isomer shift is against α-iron, at room temperature, from the density at the nucleus by a straight line that is fitted to the measured shifts of 37 sites.", "Spin–orbit coupling is left out, which can move the gradients at and beside Hf. In our tests it moved some heavy elements' by next to nothing, and Bi's in Bi₂Se₃ by over half.", "The remaining notes are on the crystal's structure and ground state.", "r²SCAN puts the magnetic metals Cr, Fe and Co too low in energy beside many of their compounds, so one that has been made can seem unstable, most of all where that element is among its competing phases.", "In an intermetallic compound, boride, carbide or silicide of a transition metal, the gap in r²SCAN can be too wide as well as too narrow."], "values": {"sites": {"Fe1": {"isomer_shift_mm_per_s": 0.16, "quadrupole_splitting_mm_per_s": -0.18, "Vzz_1e21_V_per_m2": -1.11, "asymmetry": 0, "Vzz_axis": "along c"}, "Fe2": {"isomer_shift_mm_per_s": 0.23, "quadrupole_splitting_mm_per_s": 0.22, "Vzz_1e21_V_per_m2": 1.3, "asymmetry": 0, "Vzz_axis": "along c"}}, "mean_isomer_shift_mm_per_s": 0.19}, "structure": {"cell": {"a": 4.276, "c": 6.052}, "sites": [["Hf", "2g", 0, 0.5, 0.2427], ["Fe", "1a", 0, 0, 0], ["Fe", "1c", 0.5, 0.5, 0.5], ["Co", "1b", 0.5, 0.5, 0], ["Rh", "1d", 0, 0, 0.5], ["Al", "2g", 0, 0.5, 0.7515]], "relaxed_in": "r²SCAN", "starting_structure": "a calculated one from the Open Quantum Materials Database"}, "ground_state": {"method": "r²SCAN", "program": "dft", "energy_above_hull_meV_per_atom": 81, "magnetic_order": "none"}, "notes_on_the_results": {"notes": ["By Löwdin's projections, Fe1's d orbitals hold 7.06 electrons, and dxy + dx²−y² − (dxz + dyz)/2 − dz² is −0.03, with z along the axis of Vzz; Fe2's d orbitals hold 7.04 electrons, and dxy + dx²−y² − (dxz + dyz)/2 − dz² is +0.03, with z along the axis of Vzz. These counts move charge from anions to cations, so they compare only between sites with like neighbours, and to about 0.03 electron. A positive imbalance makes Vzz more positive, but uneven p orbitals, which aren't counted, often outweigh it."]}, "run_times": {"this_property": ["r²SCAN single point with electric field gradients (8 atoms, 360 k-points): 21 s on 4 vCPUs (AMD EPYC).", "r²SCAN single point (8 atoms, 360 k-points): 24 s on 4 vCPUs (AMD EPYC).", "Together these used 3.0 vCPU-minutes."]}}